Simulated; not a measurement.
{"formula": "MgRuPtGa", "space_group": "Pmmm", "property": "orbital make-up of the electronic states", "method": {"name": "r²SCAN, with Löwdin's projections of the states", "program": "our DFT code", "known_error": "In our tests on 61 crystals, our DFT code and VASP agreed within 0.05 eV on a centre and 1 point on a share nine times in ten, but another choice of orbitals often changes a share by 10 to 60% of itself, and typically moves a centre by 0.1 eV, or by 0.3 for an early metal's d and 0.7 for a metal's p."}, "notes": ["Our DFT code projects the states on free atoms' orbitals, made orthogonal by Löwdin's method, and our own script averages over energy, so counts and shares are approximate.", "A shell's centre is the mean energy of the middle 80% of its filled states, over all its element's atoms, and its marks are the means around their 10% and 90% points. Its count includes its share of the bonds, so a formally empty shell has one too.", "Energies are from the Fermi level, and states are counted down to −12 eV, or −17 for Ga 4s and Ga 4p. A shell may have gaps between its marks, so its centre is a mean and needn't be a level. Weight in a distant band can pull a mark far out, and the centre too.", "Densities of states are of both spins, and are converged to about 5%, except beside narrow peaks and in dips. Those at the Fermi level are averaged over about 0.1 eV, so beside a steep edge they take in its tail.", "The rest of the states lies in shells that aren't named, such as most elements' outer s, or in no orbital, as between the atoms. Most metals' empty p shells aren't projected on, so their neighbours' counts and shares take in part of that weight.", "These states are calculated without spin–orbit coupling, which would split Pt 5d."], "structure": {"cell": {"a": 3.251, "b": 4.13, "c": 4.287}, "sites": [["Mg", "1a", 0, 0, 0], ["Ru", "1d", 0.5, 0, 0.5], ["Pt", "1f", 0.5, 0.5, 0], ["Ga", "1g", 0, 0.5, 0.5]], "relaxed_in": "r²SCAN", "starting_structure": "a calculated one from the Alexandria database"}, "values": {"filled_shells": {"Ru 4d": {"electrons_per_atom": 7.7, "centre_eV": -1.63, "lower_mark_eV": -4.3, "upper_mark_eV": -0.4}, "Pt 5d": {"electrons_per_atom": 9.2, "centre_eV": -3.28, "lower_mark_eV": -4.9, "upper_mark_eV": -1.1}, "Ga 4s": {"electrons_per_atom": 1.2, "centre_eV": -7.15, "lower_mark_eV": -9.1, "upper_mark_eV": -2.8}, "Ga 4p": {"electrons_per_atom": 2.4, "centre_eV": -3.67, "lower_mark_eV": -6.7, "upper_mark_eV": -1.0}}, "states_at_the_fermi_level_per_eV_per_atom": 0.31, "mean_states_per_eV_per_atom_in_ranges_from_the_fermi_level": {"−1.5 to 0 eV": 1.11, "−0.3 to 0 eV": 0.52, "0 to 0.3 eV": 0.26, "0 to 1.5 eV": 0.23}, "shares_at_the_fermi_level_percent": {"Ru 4d": 59, "Ga 4p": 12, "Pt 5d": 10, "Ga 4s": 1, "the rest": 18}, "states_at_the_fermi_level_per_eV_per_atom_of_its_element": {"Ru 4d": 0.74, "Pt 5d": 0.12, "Ga 4s": 0.018, "Ga 4p": 0.14}}, "ground_state": {"method": "r²SCAN", "program": "our DFT code", "energy_above_hull_meV_per_atom": 75, "magnetic_order": "none"}, "notes_on_the_results": {"notes": ["Within 1.5 eV of the Fermi level the density of states, per eV and atom and averaged over about 0.1 eV, is highest (1.58) at −0.95 eV. It stays above half of that from −2.12 to −0.28 eV, which reaches beyond those 1.5 eV. Within 1.5 eV of the Fermi level it is lowest (0.17) at +0.75 eV."]}, "run_times": {"this_property": ["Our DFT code, r²SCAN single point with density of states (4 atoms, 792 k-points, 4,800-point k-mesh for the density of states): 47 s on 4 vCPUs (Intel Xeon)."]}}